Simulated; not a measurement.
{"formula": "Ag2Au7Ge2", "space_group": "Immm", "property": "Bader charges", "method": {"name": "r²SCAN, with Bader's analysis of the density", "program": "our DFT code", "known_error": "In our tests on over 100 crystals, our DFT code's and VASP's mean charges of an element differed by 0.01 e in the median, and by about 0.3 e at most, in perchlorates, where our DFT code's match a calculation with all the electrons."}, "notes": ["Sites are numbered by element in the order of the structure's list, and are given only where an element's atoms differ by 0.05 e or more.", "A Bader charge is not an oxidation state: in a salt it's usually smaller, and in an alloy it also counts how the atoms share the space.", "Our own script averages the atoms' charges, and gives any maximum of the density on a bond between two like atoms of a non-metal or metalloid to those atoms.", "Electrons between the atoms, as in an electride, count as an atom's unless the density has a maximum there.", "The values leave out spin–orbit coupling."], "values": {"mean_charges_e": {"Ag": 0.27, "Au": -0.23, "Ge": 0.54}, "charges_of_unlike_sites_e": {"Au1": -0.27, "Au2": -0.17, "Au3": -0.25}, "mean_basin_volumes_Å3": {"Ag": 15.8, "Au": 19.7, "Ge": 14.5}}, "structure": {"cell": {"a": 3.633, "b": 8.758, "c": 12.484}, "sites": [["Ag", "4i", 0, 0, 0.1971], ["Au", "2b", 0, 0.5, 0.5], ["Au", "4j", 0.5, 0, 0.381], ["Au", "8l", 0, 0.2534, 0.3402], ["Ge", "4g", 0, 0.247, 0]], "relaxed_in": "r²SCAN", "starting_structure": "a calculated one from the Alexandria database"}, "ground_state": {"method": "r²SCAN", "program": "our DFT code", "energy_above_hull_meV_per_atom": 95, "magnetic_order": "none"}, "run_times": {"this_property": ["Our DFT code, r²SCAN single point with Bader charges (11 atoms, 432 k-points): 67 s on 4 vCPUs (Intel Xeon)."]}}